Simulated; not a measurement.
{"material": "amorphous Ge₀.₆Hf₀.₄O₁.₂₂N₀.₅₂ on 4H-SiC", "family": "amorphous insulators on GaN and silicon carbide", "design": {"channel": "4H-SiC", "host": "Ge", "guest": "Hf", "share": 0.4, "nitrogen": 0.3}, "what": "one cell of amorphous Ge₀.₆Hf₀.₄O₁.₂₂N₀.₅₂", "formula": "Hf16Ge24N20O50", "method": "Quenched from the melt with the learned potential PET-MAD, which also gave the vibrations, and relaxed with its cell in r²SCAN (our DFT code). The gap with vibrations is from one snapshot, so its difference from the gap at rest is noisy. A gap is at Γ. It passes over one filled level for every 20 anions, and up to as many empty ones that are spread over fewer than ten atoms. The optical permittivity is from r²SCAN in VASP.", "check_against_measurements": {"summary": "Barriers for holes were compared with 18 photoemission values from three groups, mostly of simple oxides on GaN. A change of insulator within one group's values was 0.63 eV off, against 1.03 eV for predicting no change, but among the metal oxides alone it was hardly better than predicting no change. Barriers for electrons failed the same check (1.6 eV off, no better than no change), and oxynitrides, the interface's own dipole and the other properties are unchecked.", "properties": {"barrier for holes": {"bar": "missed, with an error in a change of 0.63 eV, where 0.5 was allowed and predicting no change gives 1.03", "least_change_taken_as_resolved": "0.65 eV"}}, "failed": {"barrier for electrons": "an error in a change of 1.63 eV, against a bar of 0.50 and 1.60 for predicting no change"}}, "known_limit": "Against 12 measured cases on GaN and SiC, ten of this method's conduction edges were within about 0.8 eV, as often high as low. MgO's was about 3 eV too low, and that of an oxide of Al and Ti 1.5 eV too high. So a change in the barrier for electrons between insulators was no better than predicting none.", "caveats": ["By our own rule, a cell is partly crystallised if its cations' strongest Bragg peak is over half a perfect crystal's. Glassy ones have 0.15 to 0.4 of it, and some lie between.", "The hybrid's gaps of these glasses can miss those of real films by about 2 eV either way. Silica's is 9.9 eV against a measured 8.9 (Afanas'ev and Stesmans, 2000), and MgO's barriers on GaN are 2.3 eV for holes and 0.1 for electrons, against a measured 1.2 and 2.8 (Supardan and colleagues, 2019)."], "quench_ps": 14.7, "partly_crystallised": false, "density_g_cm3": 6.287, "optical_permittivity_zz": 3.987, "gap_ev": {"r2scan": 3.428, "hse06": 4.418, "dielectric_dependent_pbe0": 5.171, "dielectric_dependent_pbe0_with_vibrations": 4.755}, "cations": {"Ge": {"anions_around": 4.083, "median_bond_angstrom": 1.804}, "Hf": {"anions_around": 6.062, "median_bond_angstrom": 2.13}}, "largest_force_left_ev_angstrom": 0.043, "structure_from_learned_potential": {"lattice_angstrom": [[11.421, 0.0, 0.0], [0.0, 11.421, 0.0], [0.0, 0.0, 11.421]], "sites_fractional": [["O", 0.2723, 0.7919, 0.3245], ["Ge", 0.9336, 0.7985, 0.0042], ["O", 0.8706, 0.1361, 0.9834], ["N", 0.6637, 0.0291, 0.0477], ["Ge", 0.5223, 0.012, 0.5358], ["O", 0.4219, 0.5414, 0.3313], ["Ge", 0.6731, 0.5877, 0.6872], ["N", 0.699, 0.8726, 0.2673], ["O", 0.4369, 0.6594, 0.9587], ["Hf", 0.8183, 0.1065, 0.6509], ["O", 0.0437, 0.0834, 0.8442], ["Hf", 0.59, 0.5508, 0.4155], ["O", 0.199, 0.9621, 0.7875], ["Hf", 0.172, 0.0821, 0.4675], ["O", 0.8586, 0.9403, 0.7429], ["O", 0.2917, 0.641, 0.1447], ["O", 0.0195, 0.3206, 0.933], ["Hf", 0.7575, 0.6927, 0.2415], ["Ge", 0.7624, 0.9658, 0.1559], ["O", 0.7163, 0.2661, 0.3017], ["O", 0.562, 0.3838, 0.4526], ["Ge", 0.3008, 0.5818, 0.6471], ["Ge", 0.9088, 0.6621, 0.45], ["O", 0.6454, 0.679, 0.0897], ["Hf", 0.5037, 0.3116, 0.0576], ["O", 0.3053, 0.2242, 0.4354], ["N", 0.4245, 0.3934, 0.9137], ["N", 0.4369, 0.0213, 0.6724], ["Ge", 0.3286, 0.8199, 0.4659], ["Ge", 0.2916, 0.5489, 0.4162], ["O", 0.3001, 0.0516, 0.0493], ["N", 0.5292, 0.1279, 0.424], ["Hf", 0.7627, 0.3895, 0.1597], ["N", 0.6331, 0.5687, 0.8437], ["O", 0.0626, 0.9312, 0.3849], ["Hf", 0.9866, 0.5066, 0.9744], ["O", 0.9287, 0.2604, 0.6845], ["Hf", 0.0876, 0.2279, 0.7764], ["N", 0.0183, 0.0266, 0.6153], ["Ge", 0.0303, 0.9357, 0.7529], ["O", 0.1527, 0.9, 0.1517], ["Ge", 0.6292, 0.2517, 0.4323], ["Hf", 0.5667, 0.0209, 0.7972], ["N", 0.6791, 0.2973, 0.033], ["O", 0.0738, 0.111, 0.0909], ["O", 0.7546, 0.2356, 0.5283], ["N", 0.4456, 0.8891, 0.1795], ["Hf", 0.0209, 0.0005, 0.2255], ["Ge", 0.7204, 0.1587, 0.9699], ["O", 0.0239, 0.6773, 0.0374], ["N", 0.4568, 0.1888, 0.182], ["O", 0.4173, 0.2775, 0.6742], ["O", 0.9672, 0.5403, 0.8018], ["Ge", 0.4003, 0.1483, 0.3219], ["O", 0.178, 0.5906, 0.7369], ["O", 0.7401, 0.4609, 0.6324], ["O", 0.4221, 0.5573, 0.7314], ["N", 0.2828, 0.4537, 0.5462], ["O", 0.755, 0.6468, 0.4211], ["O", 0.7148, 0.1335, 0.8107], ["N", 0.9777, 0.5695, 0.5594], ["O", 0.9398, 0.665, 0.295], ["O", 0.6994, 0.515, 0.2655], ["Ge", 0.9759, 0.2225, 0.0481], ["O", 0.5131, 0.4721, 0.1193], ["O", 0.3587, 0.787, 0.7442], ["Ge", 0.4778, 0.5322, 0.8687], ["Ge", 0.3786, 0.7926, 0.898], ["Ge", 0.9569, 0.9391, 0.4976], ["N", 0.4839, 0.8799, 0.4498], ["O", 0.9198, 0.359, 0.4247], ["O", 0.0349, 0.7855, 0.7008], ["O", 0.8483, 0.051, 0.4717], ["O", 0.8916, 0.806, 0.5016], ["O", 0.1636, 0.5458, 0.3384], ["Ge", 0.3055, 0.3029, 0.5714], ["Hf", 0.8757, 0.2018, 0.3651], ["Ge", 0.3961, 0.2619, 0.8291], ["Hf", 0.4611, 0.6282, 0.1573], ["O", 0.0443, 0.1452, 0.351], ["N", 0.8138, 0.7454, 0.9171], ["O", 0.2448, 0.2361, 0.8422], ["O", 0.6549, 0.0324, 0.6199], ["N", 0.4895, 0.1611, 0.9152], ["N", 0.8232, 0.5208, 0.044], ["O", 0.8552, 0.074, 0.2313], ["O", 0.7808, 0.6981, 0.6805], ["N", 0.2459, 0.9278, 0.5461], ["Ge", 0.0338, 0.6329, 0.696], ["Ge", 0.7737, 0.8144, 0.7802], ["Ge", 0.2926, 0.9133, 0.2283], ["Hf", 0.8911, 0.4044, 0.5845], ["N", 0.3116, 0.6727, 0.5183], ["O", 0.1758, 0.218, 0.6099], ["O", 0.0195, 0.8858, 0.9124], ["O", 0.0974, 0.481, 0.1041], ["N", 0.8966, 0.8745, 0.1369], ["O", 0.4625, 0.9217, 0.917], ["Ge", 0.5465, 0.8591, 0.3026], ["Ge", 0.7242, 0.6212, 0.9668], ["N", 0.2819, 0.0408, 0.3222], ["O", 0.9176, 0.3004, 0.1696], ["Ge", 0.3109, 0.9267, 0.6882], ["Hf", 0.4711, 0.0393, 0.062], ["Hf", 0.1288, 0.6233, 0.1884], ["Hf", 0.1706, 0.9801, 0.972], ["O", 0.2508, 0.8221, 0.9691], ["O", 0.5739, 0.614, 0.5745], ["O", 0.632, 0.8612, 0.7875], ["O", 0.5637, 0.6981, 0.2974]]}, "structure_after_r2scan": {"lattice_angstrom": [[11.727, 0.017, -0.149], [0.017, 11.303, -0.053], [-0.149, -0.053, 11.318]], "sites_fractional": [["O", 0.2806, 0.7955, 0.3192], ["Ge", 0.9247, 0.7833, 0.0056], ["O", 0.8606, 0.1319, 0.9911], ["N", 0.6551, 0.0324, 0.0507], ["Ge", 0.531, 0.0088, 0.5342], ["O", 0.4176, 0.5525, 0.3279], ["Ge", 0.6661, 0.5803, 0.6834], ["N", 0.6929, 0.88, 0.2729], ["O", 0.4378, 0.6715, 0.9602], ["Hf", 0.8057, 0.1183, 0.6564], ["O", 0.0388, 0.0688, 0.863], ["Hf", 0.5943, 0.5475, 0.397], ["O", 0.2269, 0.0168, 0.7957], ["Hf", 0.1899, 0.0839, 0.443], ["O", 0.8409, 0.9395, 0.7598], ["O", 0.2746, 0.6391, 0.1375], ["O", 0.019, 0.3083, 0.9428], ["Hf", 0.7605, 0.7054, 0.24], ["Ge", 0.7556, 0.9656, 0.1579], ["O", 0.7355, 0.2601, 0.3093], ["O", 0.5635, 0.3772, 0.4178], ["Ge", 0.3037, 0.5911, 0.6472], ["Ge", 0.9032, 0.6736, 0.4542], ["O", 0.6796, 0.679, 0.0822], ["Hf", 0.4978, 0.3271, 0.0618], ["O", 0.3189, 0.2324, 0.4252], ["N", 0.4178, 0.403, 0.9118], ["N", 0.4468, 0.0274, 0.6667], ["Ge", 0.3315, 0.8266, 0.4645], ["Ge", 0.2937, 0.5535, 0.4148], ["O", 0.2964, 0.0237, 0.0758], ["N", 0.5406, 0.1232, 0.419], ["Hf", 0.7716, 0.3867, 0.1579], ["N", 0.6297, 0.564, 0.8419], ["O", 0.0644, 0.9361, 0.3937], ["Hf", 0.9938, 0.4874, 0.9667], ["O", 0.9395, 0.2539, 0.6982], ["Hf", 0.0981, 0.1809, 0.7471], ["N", 0.0132, 0.0236, 0.6442], ["Ge", 0.9948, 0.9296, 0.7745], ["O", 0.1465, 0.8854, 0.1547], ["Ge", 0.6397, 0.2477, 0.4295], ["Hf", 0.5639, 0.023, 0.8015], ["N", 0.6676, 0.2995, 0.0422], ["O", 0.0678, 0.0947, 0.0942], ["O", 0.7279, 0.2373, 0.558], ["N", 0.4453, 0.8716, 0.1704], ["Hf", 0.0153, 0.9808, 0.2238], ["Ge", 0.7152, 0.1625, 0.9775], ["O", 0.0168, 0.6649, 0.0376], ["N", 0.4552, 0.1962, 0.1785], ["O", 0.4135, 0.2788, 0.6751], ["O", 0.9858, 0.5148, 0.7825], ["Ge", 0.4129, 0.1527, 0.3211], ["O", 0.1862, 0.6043, 0.7379], ["O", 0.7565, 0.4619, 0.6492], ["O", 0.4253, 0.5834, 0.7343], ["N", 0.2875, 0.4585, 0.5471], ["O", 0.7549, 0.6507, 0.4213], ["O", 0.7021, 0.1418, 0.8173], ["N", 0.9781, 0.5817, 0.5593], ["O", 0.9388, 0.6716, 0.299], ["O", 0.7116, 0.5132, 0.2581], ["Ge", 0.9758, 0.2104, 0.0494], ["O", 0.5055, 0.4937, 0.1139], ["O", 0.3497, 0.8037, 0.7365], ["Ge", 0.4777, 0.54, 0.8709], ["Ge", 0.3737, 0.7988, 0.8903], ["Ge", 0.9645, 0.9528, 0.5084], ["N", 0.4856, 0.8766, 0.4488], ["O", 0.9256, 0.3468, 0.4585], ["O", 0.0261, 0.786, 0.7156], ["O", 0.8677, 0.076, 0.4794], ["O", 0.8886, 0.8236, 0.5005], ["O", 0.1656, 0.544, 0.3394], ["Ge", 0.3091, 0.3053, 0.5657], ["Hf", 0.901, 0.2098, 0.3549], ["Ge", 0.3814, 0.2698, 0.8288], ["Hf", 0.4371, 0.646, 0.1576], ["O", 0.0573, 0.1404, 0.3321], ["N", 0.8258, 0.722, 0.8972], ["O", 0.2304, 0.2601, 0.8242], ["O", 0.6609, 0.0167, 0.6232], ["N", 0.4704, 0.1666, 0.9192], ["N", 0.8319, 0.4927, 0.023], ["O", 0.8591, 0.0622, 0.233], ["O", 0.7497, 0.7084, 0.6647], ["N", 0.2497, 0.9383, 0.5432], ["Ge", 0.0435, 0.6348, 0.6959], ["Ge", 0.7581, 0.809, 0.7814], ["Ge", 0.2956, 0.9149, 0.2121], ["Hf", 0.9085, 0.4156, 0.6168], ["N", 0.3083, 0.6795, 0.517], ["O", 0.186, 0.207, 0.5872], ["O", 0.0165, 0.8764, 0.9288], ["O", 0.0917, 0.4718, 0.1099], ["N", 0.8787, 0.8561, 0.1389], ["O", 0.4514, 0.9306, 0.9131], ["Ge", 0.5446, 0.8567, 0.3004], ["Ge", 0.7355, 0.6044, 0.9593], ["N", 0.3015, 0.0399, 0.3169], ["O", 0.9209, 0.2893, 0.1771], ["Ge", 0.3134, 0.9511, 0.688], ["Hf", 0.4675, 0.0475, 0.0602], ["Hf", 0.119, 0.6195, 0.1904], ["Hf", 0.1675, 0.9757, 0.9695], ["O", 0.2425, 0.8188, 0.9505], ["O", 0.5714, 0.5831, 0.5638], ["O", 0.6253, 0.8607, 0.8122], ["O", 0.5695, 0.6957, 0.286]]}, "run_times": ["r²SCAN and HSE06 on the channel's crystal in our DFT code (8 atoms): 8 s on 16 vCPUs (Intel Xeon).", "melt, quench and vibrations of the glass with PET-MAD, 6 runs (110 atoms): 1,644 to 1,852 s each on 4 vCPUs (AMD EPYC, Intel Xeon).", "r²SCAN relaxation of the glass in our DFT code, with no result: 1,956 s on 16 vCPUs (Intel Xeon).", "r²SCAN relaxation of the glass in our DFT code, 5 runs (110 atoms): 235 to 1,003 s each on 16 vCPUs (AMD EPYC, Intel Xeon).", "levels of the glass in our DFT code, once with HSE06 and twice with dielectric-dependent PBE0, 5 runs (110 atoms): 436 to 1,195 s each on 16 vCPUs (AMD EPYC, Intel Xeon).", "melt and quench of the insulator on the channel with PET-MAD, 10 runs (288 atoms): 1,057 to 2,010 s each on 16 vCPUs (AMD EPYC, Intel Xeon).", "r²SCAN relaxation of the stack in our DFT code, 10 runs (384 atoms): 260 to 846 s each on 16 vCPUs (AMD EPYC, Intel Xeon)."]}